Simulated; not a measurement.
{"formula": "Ca(BH4)2", "space_group": "Fddd", "property": "quasiparticle band gap", "method": {"name": "G₀W₀ from r²SCAN, without phonons or spin–orbit coupling", "program": "dft", "known_error": "In our tests on 11 crystals to which it gave over 7 eV, G₀W₀ from r²SCAN missed the measured band gap by 0.45 eV on average and by up to 0.9, and was too wide in all five oxides and too narrow in three of four fluorides."}, "notes": ["Excitons absorb light below this gap: by some tens of meV in a covalent semiconductor, by up to several tenths of an eV in an oxide, and by 1 to 4 eV where molecular ions or separate groups, such as NO₂⁻ or VO₄³⁻, hold them.", "The DFT code gives the quasiparticle levels, and our own scripts extrapolate them in plane waves and k-points and interpolate them onto a denser mesh of k-points.", "Coordinates of k are in the reciprocal axes of the conventional cell."], "caution": "Some of these results are doubtful; see the notes after them.", "structure": {"origin_choice": 2, "cell": {"a": 7.356, "b": 8.741, "c": 12.969}, "sites": [["Ca", "8a", 0.125, 0.125, 0.125], ["B", "16g", 0.125, 0.125, 0.3487], ["H", "32h", 0.0118, 0.3779, 0.5449], ["H", "32h", 0.1109, 0.0125, 0.4031]], "relaxed_in": "r²SCAN", "starting_structure": "a calculated one from the Materials Project"}, "values": {"band_gap_eV": 8.49, "gap_type": "direct, or nearly so", "valence_top_at": "Γ", "conduction_bottom_at": "Γ", "least_direct_gap_eV": 8.49, "numerical_error_eV": 0.06, "quasiparticle_weight_at_valence_top": 0.81, "quasiparticle_weight_at_conduction_bottom": 0.85, "gap_between_the_same_states_in_r²SCAN_eV": 5.38, "gap_between_the_same_states_with_bare_exchange_eV": 14.1}, "ground_state": {"method": "r²SCAN", "program": "dft", "energy_above_hull_meV_per_atom": 0, "band_gap_eV": 5.38, "magnetic_order": "none"}, "notes_on_the_results": {"notes": ["Other k-points, in another valley or along a flat band, lie so near an edge in energy that whether the gap is direct is too close to tell. Taken at face value, the valence band is 0.05 eV lower at the zone-boundary point k = (1, 0, 0) than at Γ.", "On 32 k-points, with the screening and the empty bands cut off at 100 eV, G₀W₀'s gap is an unconverged 8.37 eV. Extrapolating the mesh, from 16 and 32 points, changes that by −0.01 eV. Extrapolating the basis, by runs with harder PAW files and cutoffs of up to 260 eV on a coarser mesh, and by a remainder that is fitted to higher cutoffs in small cells, changes it by +0.13 eV. The numerical error is about ±0.06 eV, mostly from the basis."]}, "run_times": {"this_property": ["G₀W₀@r²SCAN quasiparticle energies with their ground state, 5 runs (22 atoms): from 12 s (4 k-points, 497 bands, 100 eV screening cutoff) to 40 s (16 k-points, 497 bands, 100 eV screening cutoff) on 4 vCPUs (Intel Xeon), summing to 2.1 min.", "G₀W₀@r²SCAN quasiparticle energies with their ground state (22 atoms, 4 k-points, 2,009 bands, 260 eV screening cutoff): 18 s on 16 vCPUs (AMD EPYC).", "r²SCAN single point with band energies (22 atoms, 45 k-points, bands at 6 k-points): 5 s on 4 vCPUs (Intel Xeon).", "Together these used 14 vCPU-minutes."]}}